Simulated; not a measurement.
{"formula": "K2MgMo2O8·2H2O", "space_group": "P-1", "property": "electronic permittivity and Born charges", "method": {"name": "HSE06 perturbation theory, with the ions held, on the structure from r²SCAN", "program": "dft", "known_error": "In our tests of HSE06 on 19 crystals without moments, the electronic permittivity was typically 2% from the measured one, and at worst 35% too low, but no tested crystal was molecular or hydrogen-bonded."}, "notes": ["The indices and the reflectance, at normal incidence, hold well below the gap and above the vibrations, and the polarisability is by Clausius and Mossotti's relation. A single permittivity is a mean over directions, and the single index and the reflectance follow from the mean electronic permittivity. The principal indices are listed lowest first, and the birefringence is their spread.", "Tensors have x along a and y in the plane of a and b, and a Born tensor is that of the atom at its site's listed position, with a row for each direction of the field. An element's sites are numbered in the structure's order.", "The structure's stability wasn't tested in HSE06.", "The remaining notes are on the crystal's structure and ground state.", "In a wide-gap oxide of Ti, V, Nb, Ta, Mo or W, the gap in r²SCAN is typically 0 to 15% below the measured edge of absorption, by our tests."], "caution": "The crystal's structure or ground state is in some doubt; see the notes after the results.", "structure": {"cell": {"a": 5.862, "b": 6.486, "c": 7.7, "alpha": 110.9, "beta": 96.28, "gamma": 109.25}, "sites": [["K", "2i", 0.3383, 0.7108, 0.2425], ["Mg", "1a", 0, 0, 0], ["Mo", "2i", 0.3281, 0.6634, 0.7619], ["O", "2i", 0.0515, 0.986, 0.2672], ["O", "2i", 0.1007, 0.7055, 0.8917], ["O", "2i", 0.2378, 0.3507, 0.6255], ["O", "2i", 0.3547, 0.8128, 0.613], ["O", "2i", 0.3783, 0.2318, 0.0722], ["H", "2i", 0.0745, 0.1317, 0.7041], ["H", "2i", 0.123, 0.1314, 0.389]], "relaxed_in": "r²SCAN", "starting_structure": "a calculated one from the Materials Project"}, "values": {"electronic_permittivity": 2.64, "refractive_index": 1.62, "principal_refractive_indices": [1.605, 1.614, 1.653], "birefringence": 0.047, "reflectance_below_the_gap": 0.057, "electronic_polarisability_Å3_per_formula_unit": 21.0, "electronic_permittivity_tensor": [[2.6, 0.01, -0.01], [0.01, 2.68, 0.07], [-0.01, 0.07, 2.63]], "born_charges_e": [{"site": "K", "mean": 1.23, "tensor": [[1.17, 0.01, 0], [-0.02, 1.33, -0.12], [-0.05, -0.18, 1.2]]}, {"site": "Mg", "mean": 2.44, "tensor": [[3.11, -0.14, -0.15], [0.05, 1.95, 0.06], [0.17, 0.65, 2.26]]}, {"site": "Mo", "mean": 3.6, "tensor": [[3.58, 0.05, 0.04], [-0.1, 3.59, 0.25], [-0.06, 0.17, 3.63]]}, {"site": "O1", "mean": -1.26, "tensor": [[-1.0, 0.01, -0.02], [-0.14, -1.51, -0.16], [-0.12, -0.25, -1.28]]}, {"site": "O2", "mean": -1.59, "tensor": [[-2.47, -0.09, 0.89], [-0.01, -0.89, -0.03], [0.86, -0.08, -1.4]]}, {"site": "O3", "mean": -1.65, "tensor": [[-0.82, 0.13, 0.11], [0.18, -2.55, -1.0], [0.14, -1.02, -1.6]]}, {"site": "O4", "mean": -1.36, "tensor": [[-0.66, -0.02, -0.04], [0, -1.95, 0.87], [0.01, 0.87, -1.47]]}, {"site": "O5", "mean": -1.58, "tensor": [[-2.18, -0.14, -0.95], [-0.23, -0.91, -0.24], [-0.99, -0.26, -1.65]]}, {"site": "H1", "mean": 0.68, "tensor": [[0.43, 0.15, 0.03], [0.3, 1.3, -0.21], [0.08, -0.01, 0.31]]}, {"site": "H2", "mean": 0.71, "tensor": [[0.39, -0.03, 0], [-0.01, 0.61, 0.61], [0.05, 0.43, 1.13]]}]}, "ground_state": {"method": "r²SCAN", "program": "dft", "energy_above_hull_meV_per_atom": 0, "magnetic_order": "none"}, "notes_on_the_results": {"notes": ["The remaining notes are on the crystal's structure and ground state.", "Learned potentials relaxed some other structures of this formula and put them higher, and DFT didn't calculate them, so one may still be lower."]}, "run_times": {"this_property": ["HSE06 single point (19 atoms, 12 k-points): 11 s on 16 vCPUs (AMD EPYC).", "HSE06 DFPT permittivity and Born charges with their ground state (19 atoms, 12 k-points, further k-points of its own for the field's response): 65 s on 16 vCPUs (AMD EPYC).", "Together these used 20 vCPU-minutes."]}}